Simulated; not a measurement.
{"formula": "Y6Sn2SbTe3", "space_group": "C2/m", "property": "relaxed structure and formation energy", "method": {"name": "r²SCAN+rVV10", "program": "dft"}, "notes": ["A learned potential took the relaxation's first steps, and DFT finished it. No distortion of lower symmetry was looked for, except any that an order of spins or orbitals brings, so the crystal may be unstable against one.", "The values with spin–orbit coupling rest on a further run, with no atom moved. All the others leave it out.", "The hull is built from a list of measured and predicted phases of these elements, in the same method. Most of those were relaxed by a learned potential and then loosely by DFT, which in a few left the potential's cell as it was.", "In our tests the cohesive energies of 22 transition metals missed by 0.4 eV per atom on average, and a compound carries its elements' errors in proportion.", "The states at the Fermi level are averaged over about 0.1 eV.", "A label such as Y1 counts that element's sites, in the structure's order.", "Our list of phases has no other structure of this formula, so none was compared."], "structure": {"cell": {"a": 19.094, "b": 4.375, "c": 8.763, "beta": 103.32}, "sites": [["Y", "4i", 0.1649, 0, 0.0936], ["Y", "4i", 0.1699, 0, 0.575], ["Y", "4i", 0.4953, 0, 0.7547], ["Sn", "4i", 0.3334, 0, 0.6672], ["Sb", "2a", 0, 0, 0], ["Te", "2c", 0, 0, 0.5], ["Te", "4i", 0.3347, 0, 0.1663]], "relaxed_in": "r²SCAN+rVV10", "before_relaxation": {"source": "a calculated one from the Alexandria database", "space_group": "C2/m", "cell": {"a": 19.165, "b": 4.395, "c": 8.807, "beta": 103.33}, "sites": [["Y", "4i", 0.1649, 0, 0.0929], ["Y", "4i", 0.1694, 0, 0.5757], ["Y", "4i", 0.4956, 0, 0.7546], ["Sn", "4i", 0.3331, 0, 0.6668], ["Sb", "2a", 0, 0, 0], ["Te", "2c", 0, 0, 0.5], ["Te", "4i", 0.3347, 0, 0.1662]]}}, "values": {"formation_energy_eV_per_atom": -1.385, "energy_above_hull_meV_per_atom": 0, "cohesive_energy_eV_per_atom": 4.99, "band_gap_eV": 0.0, "states_at_fermi_level_per_eV_per_atom": 0.2, "unenhanced_sommerfeld_coefficient_mJ_per_K2_per_mol_of_atoms": 0.48, "density_g_per_cm3": 5.95, "volume_Å3_per_atom": 29.68, "magnetic_order": "none", "formation_energy_with_spin_orbit_eV_per_atom": -1.382, "band_gap_with_spin_orbit_eV": 0.0, "states_at_fermi_level_with_spin_orbit_per_eV_per_atom": 0.21, "dimensions_of_bonding": 3, "is_polar": false, "nearest_neighbours_Å": {"Y–Sn": 3.01, "Y–Sb": 3.05, "Y–Te": 3.14}, "neighbours": {"Y1": "2 Sn at 3.02 Å, 1 Sb at 3.07 Å and 3 Te at 3.16 Å", "Y2": "3 Sn at 3.04 Å and 3 Te (1 at 3.16 and 2 at 3.17 Å)", "Y3": "1 Sn at 3.01 Å, 2 Sb at 3.05 Å and 3 Te (2 at 3.14 and 1 at 3.16 Å)", "Sn": "6 Y (1 at 3.01, 2 at 3.02 and 3 at 3.04 Å) [octahedron]", "Sb": "6 Y (4 at 3.05 and 2 at 3.07 Å) [octahedron]", "Te1 and Te2": "6 Y at 3.14 to 3.17 Å [TeY₆ octahedron]"}, "lowest_mixture_of_other_formulas": [{"formula": "Y8Sn3SbTe4", "space_group": "R-3m", "share_of_atoms": 0.741, "formation_energy_eV_per_atom": -1.364, "structure_is_from": "Alexandria"}, {"formula": "Y3SnTe2", "space_group": "C2/c", "share_of_atoms": 0.167, "formation_energy_eV_per_atom": -1.426, "structure_is_from": "Alexandria"}, {"formula": "Y5Sb4Te", "space_group": "I4/m", "share_of_atoms": 0.093, "formation_energy_eV_per_atom": -1.477, "structure_is_by_analogy": true}], "energy_above_that_mixture_meV_per_atom": 0}, "notes_on_the_results": {"notes": ["Through its 3 Te, each Y shares edges with 3 Y, and corners with 9 Y (Y–Te–Y 87 to 180°). That count leaves out Sn and Sb.", "The formation energy is relative to hcp Y (ferromagnetic in r²SCAN+rVV10, unlike the real metal; the moments lower that metal by about 40 meV per Y atom), grey Sn, rhombohedral Sb and trigonal Te.", "The relaxed crystal is itself among the listed phases, one from Alexandria.", "No lower state came from starting with parallel spins."], "on_the_method": {"known_error": "On compounds with a large volume per atom in our tests, it missed measured formation enthalpies by 0.06 eV per atom and volumes by 1.7% on average. Its competing phases and elements may have used any of our builds. Put on one zero, their energies agreed within 0.13 meV per atom in nine of ten, but about one magnetic run in fifty ended in another state."}}, "run_times": {"relaxation_and_ground_state": ["The learned potential PET-MAD, first guess at the structure, which DFT may not use (12 atoms): 12 s on 4 vCPUs (AMD EPYC).", "r²SCAN+rVV10 single point (12 atoms, 24 k-points, spin-polarised): 20 s on 4 vCPUs (AMD EPYC).", "r²SCAN+rVV10 single point, 4 runs (12 atoms): from 6 s (96 k-points, light settings) to 15 s (288 k-points) on 16 vCPUs (AMD EPYC), summing to 42 s.", "r²SCAN+rVV10 relaxation (12 atoms, 120 k-points, 5 steps): 21 s on 16 vCPUs (AMD EPYC).", "r²SCAN+rVV10 single point with band energies (12 atoms, 135 k-points, bands at 196 k-points): 20 s on 16 vCPUs (AMD EPYC).", "r²SCAN+rVV10 single point with density of states (12 atoms, 80 k-points, 640-point k-mesh for the density of states): 18 s on 16 vCPUs (AMD EPYC).", "r²SCAN+rVV10+SOC single point with density of states (12 atoms, 80 k-points, 640-point k-mesh for the density of states): 71 s on 16 vCPUs (AMD EPYC).", "Together these used 48 vCPU-minutes."]}}